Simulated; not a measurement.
{"formula": "K2SeO4", "space_group": "Pnma", "property": "elastic stiffness", "method": {"name": "r²SCAN, from the stresses under strains of about 1% with the atoms relaxed, at 0 K", "program": "dft", "known_error": "In our tests of r²SCAN on semiconductors and insulators without moments, the bulk modulus was typically 6% from the measured one (167 crystals), and the shear modulus 4%, mostly too high (57)."}, "notes": ["The constants are the independent ones, in Voigt's notation, with x along a and y in the plane of a and b.", "The remaining notes are on the crystal's structure and ground state.", "The gap in r²SCAN is typically 20 to 30% too narrow, by our tests."], "structure": {"cell": {"a": 7.628, "b": 5.954, "c": 10.422}, "sites": [["K", "4c", 0.0043, 0.25, 0.2055], ["K", "4c", 0.3353, 0.25, 0.9183], ["Se", "4c", 0.2774, 0.25, 0.5795], ["O", "4c", 0.192, 0.25, 0.4336], ["O", "4c", 0.4922, 0.25, 0.5738], ["O", "8d", 0.2068, 0.024, 0.655]], "relaxed_in": "r²SCAN", "starting_structure": "a measured one from the Crystallography Open Database"}, "values": {"bulk_modulus_GPa": null, "shear_modulus_GPa": null, "young_modulus_GPa": null, "poisson_ratio": null, "elastically_stable": false, "elastic_constants_GPa": {"C11": 60.1, "C12": 16.6, "C13": 18.0, "C22": 42.1, "C23": 19.5, "C33": 51.7, "C44": -2.4, "C55": 17.4, "C66": 15.2}, "density_g_per_cm3": 3.1}, "measured": ["Measured: density 3.07 g/cm³ (orthorhombic).", "Measured: density 3.066 g/cm³."], "ground_state": {"method": "r²SCAN", "program": "dft", "energy_above_hull_meV_per_atom": 0, "magnetic_order": "none"}, "notes_on_the_results": {"notes": ["The crystal is mechanically unstable, and has no moduli: the strain ε₄ lowers its energy."]}, "run_times": {"this_property": ["r²SCAN relaxation in a fixed cell for the elastic constants, 3 runs (28 atoms, 54 k-points, 5 steps): 1.9 to 2.1 min each on 4 vCPUs (Intel Xeon), summing to 5.8 min.", "r²SCAN relaxation in a fixed cell for the elastic constants, 4 runs (28 atoms, 54 k-points): from 16 s (4 steps) to 30 s (6 steps) on 16 vCPUs, summing to 98 s.", "Together these used 49 vCPU-minutes."]}}